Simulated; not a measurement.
{"formula": "Co2FeSi", "space_group": "Fm-3m", "property": "core-level shift in X-ray photoemission", "of": {"line": "Si 2p", "reference": "silicon, in space group 227"}, "method": {"name": "r²SCAN without spin–orbit coupling, with a core electron lifted to the Fermi level on one atom in a supercell of 32 atoms, and the valence electrons relaxed (ΔSCF). Our own script subtracts the reference crystal's result", "program": "VASP 6.6.1, with our DFT code and pydefect 0.10.1 for a charged supercell's images", "known_error": "Our only tests on magnets were ten lines of Fe, Co, Ni, NiO, Co₃Sn₂S₂, CuBi₂O₄ and VN (to which r²SCAN gives moments), of which divalent Cu's lay 1.5 eV below the measured one, and the others from 0.7 below to 0.4 above, while in ionic oxides without moments most lines were about 1 eV too high."}, "notes": ["The reference is counted from its valence band's top, so the shift is higher than it would be from its Fermi level, by up to its gap. The reference's hole is corrected for its periodic images, and that is subtracted with it.", "A positive shift is a higher binding energy than the reference's. The initial-state part is from the level's depth in the ground state, and the screening part is positive where the hole is screened less well than in the reference. Satellites, vibrations and surfaces are left out.", "The level's depth is from the crystal's own cell, and the screening part from two runs of the supercell with the same settings, with the hole and without. There the hole's atom is a species of its own, and the others may have softer PAW files.", "The reference was calculated at its measured structure.", "The remaining notes are on the crystal's structure and ground state.", "r²SCAN can give a metal moments that are too large, or that the real one lacks, and can choose the wrong order."], "values": {"binding_energy_from_the_fermi_level_eV": 99.8, "binding_energy_shift_eV": 1.01, "initial_state_part_eV": 1.2, "screening_part_eV": -0.19, "counted_from": "the Fermi level", "reference_counted_from": "the valence band's top"}, "structure": {"cell": {"a": 5.6}, "sites": [["Co", "8c", 0.25, 0.25, 0.25], ["Fe", "4a", 0, 0, 0], ["Si", "4b", 0.5, 0.5, 0.5]], "relaxed_in": "r²SCAN", "starting_structure": "a calculated one from the Materials Project"}, "ground_state": {"method": "r²SCAN", "program": "our DFT code", "energy_above_hull_meV_per_atom": 0, "magnetic_order": "ferromagnetic"}, "notes_on_the_results": {"notes": ["The spins were started in the crystal's ferromagnetic order. The reference, silicon, is calculated with no moments allowed, so any shift includes what the moments themselves do."]}, "run_times": {"this_property": ["Our DFT code, r²SCAN DFPT permittivity and Born charges with their ground state (2 atoms, 9×9×9 k-mesh, 9×9×9 k-mesh for the density and further k-points of its own for the field's response): 3 s on 4 vCPUs (AMD EPYC).", "pydefect, image-charge correction: 2 s on 4 vCPUs (AMD EPYC).", "Its runs, timed or not, include those on its reference."]}}